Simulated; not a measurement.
{"formula": "InNbO4", "space_group": "P2/c", "property": "point defect", "of": {"defect": "interstitial H"}, "method": {"name": "r²SCAN supercell at one k-point, searched from several starting structures in PBEsol, corrected for its size, and set against HSE06's band edges, with the energies of the states that are stable or nearly so from a larger supercell of 240 atoms", "program": "VASP 6.6.1, with our DFT code for the band edges and the permittivity, and pydefect 0.10.1 for the correction", "known_error": "This sort of defect wasn't checked systematically, but donors' levels deeper than 0.1 eV were 0.4 eV from measured ones on average, and anion vacancies' 0.6 eV; formation energies were 0.5 eV off for Schottky and Frenkel pairs, nearly all in halides, and a like calculation of neutral oxygen vacancies was 0.8 eV off; those tests had no larger supercell."}, "notes": ["Charges from +1 to −3 were calculated, in a supercell of 96 atoms whose images lie 11.3 Å apart. There, at one mean-value k-point, away from Γ, VASP relaxed 25 defect structures with PBEsol, and then, with r²SCAN, the best at each charge that the defect held. A relaxation stops, often at its first step in the second functional, once it is predicted to gain under 4 meV more in the first or 8 meV in the second, and that gain is counted. One that runs out of steps may have up to 50 meV left. The size correction (after Kumagai and Oba) uses a static permittivity of 16 to 26 by axis.", "Only its likeliest places were calculated, so a lower one may have been missed. Only the nearest neighbours are listed, so longer bonds may be left out. In such a compound of Nb, HSE06's gap may be too wide as well as too narrow, and the levels' depths err with it. The edges' error also passes into the formation energies of charged states, and of those with a shallow or localised carrier.", "The remaining notes are on the crystal's structure and ground state.", "In a wide-gap oxide of Ti, V, Nb, Ta, Mo or W, the gap in r²SCAN is typically 0 to 15% below the measured edge of absorption, by our tests."], "structure": {"cell": {"a": 4.858, "b": 5.798, "c": 5.153, "beta": 91.02}, "sites": [["In", "2e", 0, 0.1811, 0.25], ["Nb", "2f", 0.5, 0.6782, 0.25], ["O", "4g", 0.2403, 0.1188, 0.5985], ["O", "4g", 0.2851, 0.3974, 0.0615]], "relaxed_in": "r²SCAN", "starting_structure": "a measured one from the Crystallography Open Database"}, "values": {"host_band_gap_eV": 4.8, "stable_charges": [1, 0], "further_charges_may_be_stable": true, "transition_levels": [{"charges": "+1/0", "above_valence_band_eV": 4.15, "below_conduction_band_eV": 0.65, "kind": "electron localised at the defect"}], "formation_energy_with_fermi_level_at_valence_band_top_eV": {"+1": -2.46, "0": 1.69, "-1": 6.77}, "formation_energy_with_fermi_level_in_mid_gap_eV": -0.06, "growth_for_these_energies": {"favours_the_defect": "most", "chemical_potentials_from_elements_at_0_K_eV": {"H": -0.71}, "in_equilibrium_with": ["H₂ gas at 1000 K and 1 bar"]}, "unpaired_electrons": {"+1": 0, "0": 1}, "capture_of_a_carrier": {"charge_before": 0, "captures": "hole", "zero_phonon_line_eV": 4.15, "relaxation_energy_eV": 0.81, "mean_phonon_energy_meV": 80, "huang_rhys_factor": 10.1, "classical_barrier_to_nonradiative_capture_eV": 3.45, "emission_peak_if_radiative_eV": 3.34, "emission_width_at_300_K_eV": 0.63}}, "ground_state": {"method": "r²SCAN", "program": "our DFT code", "energy_above_hull_meV_per_atom": 0, "magnetic_order": "none"}, "notes_on_the_results": {"notes": ["Aligned by the mean electrostatic potential, HSE06's valence-band top lies 0.73 eV below r²SCAN's, and its conduction-band bottom 0.35 eV above r²SCAN's, whose gap is 3.73 eV with the supercell's settings. Unless it is said below, a deep level stays put while those edges move, so its depth changes by that edge's shift.", "With r²SCAN, VASP also relaxed the states that are stable or nearly so in a larger supercell, of 240 atoms whose images lie 15.5 Å apart, and corrected them likewise. That changed their energies by 0.00 eV at +1, −0.01 eV at 0 with the electron trapped and 0.00 eV at −1. The results include those changes, while the structures, the relaxation that follows a capture and any other state's energy are the first cell's. Counting from the valence-band top, the first cell alone gave (+1/0) at 4.17 eV.", "At the level (+1/0) the electron is localised on a single Nb (one with 6 O neighbours). Its energy is taken from the orbital that it fills, in the distorted cell with that orbital empty, since r²SCAN would spread it out, and moves with the conduction-band bottom from r²SCAN to HSE06. It isn't known whether the defect can turn negative, since no starting structure put a second electron into the first one's distortion.", "At a charge of +1, it has 1 O at 1.03 Å. At a charge of 0 the defect has the localised electron. 75% of its orbital is on one Nb. The Nb's 6 bonds to O, of 1.89 to 2.20 Å, lengthen by between 0.01 and 0.11 Å.", "At a charge of −1 it or the atoms near it can rearrange, but the best such structure that was found misses being stable by 0.27 eV where it comes nearest: it has 2 Nb at 1.92 to 1.96 Å and 4 O at 2.00 to 2.23 Å, and one O atom has moved 0.7 Å away from it.", "At a charge of 0 the defect can capture a hole from the valence-band top, which frees 4.15 eV. The atoms then move, by 1.6 amu^½ Å in mass-weighted distance, and give 0.81 eV to phonons, so the emission peaks at 3.34 eV. Of that relaxation, 0.27 eV is the correction for the cell's size, mostly for the ions' polarisation beyond it. The motion and its forces are only those within the cell. By the forces that set off that motion, the phonons' mean energy is 80 meV, and so the Huang–Rhys factor is 10. That makes the band 0.60 eV wide at half its height in the cold, and 0.63 eV at 300 K. The two states' parabolas cross 3.5 eV up, which is the classical barrier to capture without light. Any error in HSE06's gap passes into these energies. Stiff modes rule the phonons' mean energy, so the Huang–Rhys factor is a lower bound. The hole is taken from its band's edge, though by this method it first traps itself in this crystal, by 0.57 eV, which would lower the zero-phonon line by as much. In our tests in GaN, this method's emission peaks were 0.15 to 0.9 eV too low.", "By this method an electron also traps itself in the perfect crystal, by 0.21 eV, so no more than the rest of its depth binds it to the defect.", "H₂ is taken as no richer than at 1000 K and 1 bar, and all else is at 0 K. Steam and hydrogen's other gaseous compounds are counted only as solids at 0 K, so in a crystal that hydrogen reduces easily the true formation energy is higher. With the Fermi level less than 2.46 eV above the valence-band top its energy is below zero, so it would form until it had pushed the Fermi level back."]}, "run_times": {"this_property": ["Our DFT code, r²SCAN single point (12 atoms, 72 k-points): 4 s on 4 vCPUs (AMD EPYC 9R45).", "Our DFT code, HSE06 single point with band energies (12 atoms, 36 k-points, bands at 12 k-points): 70 s on 16 vCPUs (AMD EPYC).", "Our DFT code, r²SCAN single point with band energies (12 atoms, 128 k-points, bands at 4 k-points): 10 s on 4 vCPUs (AMD EPYC).", "Our DFT code, r²SCAN DFPT Γ-point phonons, permittivity and Born charges with their ground state (12 atoms, 72 k-points, further k-points of its own for the field's response): 79 s on 4 vCPUs (Intel Xeon Platinum 8375C).", "pydefect, finite-size charge corrections, 35 runs: 2 to 4 s each on 4 vCPUs, summing to 94 s.", "Its runs, timed or not, include those on the perfect crystal, and any on an element, but not those behind its hull of competing phases."]}}